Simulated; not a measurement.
{"formula": "Ba3ZnGa", "space_group": "Cmcm", "property": "optical response and colour of a metal", "method": {"name": "r²SCAN+rVV10", "program": "dft", "known_error": "In our tests on 21 metals, its reflectance near 633 nm missed the measured one by 4 percentage points in the median, but by 19 to 28 in copper, TiN and AuAl₂, and in an earlier test by 38 in VN."}, "notes": ["The spectrum is that of independent particles, without local fields or spin–orbit coupling. The free electrons' damping isn't calculated, but taken as 0.1 eV. The transitions between bands are smeared by 0.1 eV, and their lifetimes, which would smooth peaks and dips, are left out.", "A reflectance is a flat surface's at normal incidence, and the colour is that of its mirror reflection in daylight. They and ε are means over polarisations. The film is free-standing and has that mean ε, and the sunlight is AM1.5G. The sphere is far smaller than the wavelength, and a value for a range is a mean over photon energy.", "Local fields would change ε most for light polarised perpendicular to its layers.", "The lowest plasmon is taken as the first energy at which ε₁ rises through zero with an ε₂ under 2, or under 5 if that zero is sharp. The strongest peak of energy loss can lie far higher."], "structure": {"cell": {"a": 5.791, "b": 23.057, "c": 5.791}, "sites": [["Ba", "4c", 0, 0.0808, 0.25], ["Ba", "4c", 0, 0.2494, 0.25], ["Ba", "4c", 0, 0.4172, 0.25], ["Zn", "4c", 0, 0.6617, 0.25], ["Ga", "4c", 0, 0.8391, 0.25]], "relaxed_in": "r²SCAN+rVV10", "starting_structure": "a calculated one from the Alexandria database"}, "values": {"unscreened_plasma_energy_of_free_electrons_eV": 2.77, "least_unscreened_plasma_energy_over_polarisations_eV": 1.54, "polarisation_of_plasmon_and_onset": "along a", "lowest_plasmon_eV": 7.12, "interband_onset_eV": null, "reflectance_percent": {"450 nm": 60, "550 nm": 62, "633 nm": 61, "650 nm": 61}, "permittivity_at_633_nm": {"ε1": -7.7, "ε2": 15}, "interband_ε2": {"0.5 eV": 51, "0.75 eV": 40, "1 eV": 32, "1.25 eV": 22, "1.5 eV": 16, "2 eV": 14, "3 eV": 4.4, "5 eV": 3.1}, "plasmonic_quality_−ε1/ε2_at_633_nm": 0.5, "colour_CIELAB": {"L*": 83, "a*": -4, "b*": 2, "C*": 5}, "sunlight_absorbed_by_an_opaque_piece_percent": 39, "daylight_through_a_10_nm_film_percent": 32, "width_of_hyperbolic_range_eV": 0.0, "absorption_of_a_small_sphere_in_water_um2_per_um3": {"400 to 700 nm": 34, "700 to 1350 nm": 6.8}, "mean_interband_ε2_from_800_to_2500_nm": 31}, "ground_state": {"method": "r²SCAN+rVV10", "program": "dft", "energy_above_hull_meV_per_atom": 24, "magnetic_order": "none"}, "notes_on_the_results": {"notes": ["The free electrons' plasma energy is 2.77 eV (3.2 along a, 1.5 along b and 3.2 along c). The plasmon is given for light polarised along a, where the crystal conducts best. That polarisation's ε₁ first rises through zero at 3.91 eV, but with an ε₂ of 4.4 that is too damped to count as a plasmon. With such a loss a zero counts only if its width is under a fifth of its energy, and this one's width is more than that energy. The lowest zero that is sharp, or has little loss, is the plasmon at 7.12 eV. By axis, the lowest plasmons are: 7.12 eV (a zero at 3.91 eV is too damped) along a, none under 8 eV (a zero at 0.14 eV is too damped) along b and 7.10 eV (a zero at 3.89 eV is too damped) along c.", "Up to 8 eV, the mean ε₂ of the transitions between bands has local peaks of 5.2 at 4.2 eV and 1.5 at 7.4 eV. For light polarised along a, the ε₂ of the transitions between bands is already over 1 at 0.3 eV, the lowest energy that is looked at, so no onset is given. A clear window, in which it stays under 1 just above the plasmon, is looked for only where the plasmon lies under 5 eV.", "Between 0.5 and 5 eV, a small sphere of it in water absorbs with its most prominent peak at 3.33 eV, where its cross-section for each volume is 87 μm² per μm³ and ε is −2.1 + 3.2i for the polarisation that absorbs most. By 5 eV that cross-section has risen further, to 122. The sphere's plasmon needs ε₁ near −3.5 and a small ε₂.", "From 0.3 eV, the lowest energy that is looked at, to 0.99 eV, ε₁ is negative for one polarisation and positive for another, and that is the widest of several such stretches. But to count as hyperbolic it has to be larger in size than ε₂ in both, and no such range is 0.05 eV wide. Within that stretch it comes nearest at 0.60 eV, where ε is −13 + 49i along a, 21 + 44i along b and −23 + 50i along c."]}, "run_times": {"this_property": ["r²SCAN+rVV10 single point with independent-particle optics (10 atoms, 160 k-points, 132 empty bands, k·p interpolation between the k-points): 82 min on 4 vCPUs (AMD EPYC)."]}}